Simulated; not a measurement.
{"formula": "YCuZnAl", "space_group": "F-43m", "property": "relaxed structure and formation energy", "method": {"name": "r²SCAN", "program": "dft", "known_error": "On alloys and other crystals with few anions or none in our tests, it missed measured formation enthalpies by 0.05 eV per atom and volumes by 1.5% on average. Its competing phases and elements may have used any of our builds. Put on one zero, their energies agreed within 0.13 meV per atom in nine of ten, but about one magnetic run in fifty ended in another state."}, "notes": ["A learned potential took the relaxation's first steps, and DFT finished it. No distortion of lower symmetry was looked for, except any that an order of spins or orbitals brings, so the crystal may be unstable against one.", "The hull is built from a list of measured and predicted phases of these elements, in the same method. Most of those were relaxed by a learned potential and then loosely by DFT, which in a few left the potential's cell as it was.", "In our tests the cohesive energies of 22 transition metals missed by 0.4 eV per atom on average, and a compound carries its elements' errors in proportion.", "The states at the Fermi level are averaged over about 0.1 eV.", "The formation energy is relative to hcp Y (ferromagnetic in r²SCAN, unlike the real metal; the moments lower that metal by about 40 meV per Y atom), fcc Cu, hcp Zn and fcc Al.", "Our list of phases has no other structure of this formula, so none was compared."], "structure": {"cell": {"a": 6.501}, "sites": [["Y", "4a", 0, 0, 0], ["Cu", "4c", 0.25, 0.25, 0.25], ["Zn", "4d", 0.75, 0.75, 0.75], ["Al", "4b", 0.5, 0.5, 0.5]], "relaxed_in": "r²SCAN", "before_relaxation": {"source": "a calculated one from the Open Quantum Materials Database", "space_group": "F-43m", "cell": {"a": 6.541}, "sites": [["Y", "4a", 0, 0, 0], ["Cu", "4c", 0.25, 0.25, 0.25], ["Zn", "4d", 0.75, 0.75, 0.75], ["Al", "4b", 0.5, 0.5, 0.5]]}}, "values": {"formation_energy_eV_per_atom": -0.372, "energy_above_hull_meV_per_atom": 98, "cohesive_energy_eV_per_atom": 3.64, "band_gap_eV": 0.0, "states_at_fermi_level_per_eV_per_atom": 0.25, "unenhanced_sommerfeld_coefficient_mJ_per_K2_per_mol_of_atoms": 0.59, "density_g_per_cm3": 5.92, "volume_Å3_per_atom": 17.17, "magnetic_order": "none", "dimensions_of_bonding": 3, "is_polar": false, "nearest_neighbours_Å": {"Cu–Al": 2.82, "Y–Zn": 2.82}, "neighbours": {"Y": "4 Zn at 2.82 Å, 4 Cu at 2.82 Å and 6 Al at 3.25 Å", "Cu": "4 Al at 2.82 Å, 4 Y at 2.82 Å and 6 Zn at 3.25 Å", "Zn": "4 Y at 2.82 Å, 4 Al at 2.82 Å and 6 Cu at 3.25 Å", "Al": "4 Cu at 2.82 Å, 4 Zn at 2.82 Å and 6 Y at 3.25 Å"}, "lowest_mixture_of_other_formulas": [{"formula": "Y2Cu5Al5", "space_group": "Pmmm", "share_of_atoms": 0.5, "formation_energy_eV_per_atom": -0.481, "structure_is_from": "Alexandria"}, {"formula": "YZn2", "space_group": "Imma", "share_of_atoms": 0.375, "formation_energy_eV_per_atom": -0.453, "structure_is_by_analogy": true}, {"formula": "YCuAl", "space_group": "P-62m", "share_of_atoms": 0.125, "formation_energy_eV_per_atom": -0.483, "structure_is_from": "the Materials Project"}], "energy_above_that_mixture_meV_per_atom": 98}, "notes_on_the_results": {"notes": ["No lower state came from starting with parallel spins."]}, "run_times": {"relaxation_and_ground_state": ["The learned potential PET-MAD, first guess at the structure, which DFT may not use (4 atoms): 14 s on 4 vCPUs (AMD EPYC).", "r²SCAN single point, 4 runs (4 atoms): from 3 s (5×5×5 k-mesh, spin-polarised) to 10 s (8×8×8 k-mesh, spin-polarised, light settings) on 4 vCPUs, summing to 19 s.", "r²SCAN relaxation, 2 runs (4 atoms, 4 steps): 4 s (8×8×8 k-mesh) and 9 s (15×15×15 k-mesh) on 4 vCPUs (AMD EPYC).", "r²SCAN single point with band energies (4 atoms, 9×9×9 k-mesh, bands at 108 k-points): 5 s on 4 vCPUs (AMD EPYC).", "Together these used 3.4 vCPU-minutes."]}}